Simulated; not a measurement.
{"formula": "Na8Cu5O10", "space_group": "Cm", "property": "electric field gradients and quadrupole couplings", "method": {"name": "r²SCAN", "program": "dft", "known_error": "In our tests on 74 crystals, none a known magnet or with a U, 83 quadrupole couplings lay typically 10% from the measured ones, but small ones can be far off, and in four salts with nearly degenerate d orbitals Fe's Mössbauer splittings were mostly 1.6 to 3 times too large."}, "notes": ["The gradients are for atoms at rest. Vzz is the tensor's principal value of largest size. A coupling is the size of eQVzz/h, for the isotope's tabulated quadrupole moment Q (Stone, IAEA, INDC(NDS)-0833, 2021). A site's number counts its element's sites in the structure's order.", "The gradients are those of the magnetic state, whose order, uneven filling of the orbitals or slight distortion can give a site a gradient or an asymmetry that the structure's symmetry forbids. Where it makes a site's atoms differ, the largest is given. An NQR line leaves out the hyperfine field of that order, which would split it.", "The remaining notes are on the crystal's structure and ground state.", "r²SCAN can choose the wrong magnetic order, or give one to a crystal that really has none."], "caution": "Some of these results are doubtful; see the notes after them.", "values": {"sites": {"Na1": {"Vzz_1e21_V_per_m2": -1.8, "asymmetry": 0.91, "isotope": "23Na", "quadrupole_coupling_size_MHz": 4.52, "highest_NQR_line_MHz": 2.55}, "Na2": {"Vzz_1e21_V_per_m2": -0.95, "asymmetry": 0.1, "isotope": "23Na", "quadrupole_coupling_size_MHz": 2.4, "highest_NQR_line_MHz": 1.2}, "Na3": {"Vzz_1e21_V_per_m2": -2.01, "asymmetry": 0.76, "isotope": "23Na", "quadrupole_coupling_size_MHz": 5.05, "highest_NQR_line_MHz": 2.75}, "Na4": {"Vzz_1e21_V_per_m2": -1.22, "asymmetry": 0.33, "isotope": "23Na", "quadrupole_coupling_size_MHz": 3.08, "highest_NQR_line_MHz": 1.57}, "Na5": {"Vzz_1e21_V_per_m2": 1.35, "asymmetry": 0.93, "isotope": "23Na", "quadrupole_coupling_size_MHz": 3.39, "highest_NQR_line_MHz": 1.93}, "Cu1": {"Vzz_1e21_V_per_m2": -1.02, "asymmetry": 0.56, "Vzz_axis": "along b", "isotope": "63Cu", "quadrupole_coupling_size_MHz": 5.41, "highest_NQR_line_MHz": 2.84}, "Cu2": {"Vzz_1e21_V_per_m2": 0.58, "asymmetry": 0.31, "Vzz_axis": "at 51° to its shortest bond (to O)", "isotope": "63Cu", "quadrupole_coupling_size_MHz": 3.08, "highest_NQR_line_MHz": 1.57}, "Cu3": {"Vzz_1e21_V_per_m2": -8.36, "asymmetry": 0.15, "Vzz_axis": "at 89° to its shortest bond (to O)", "isotope": "63Cu", "quadrupole_coupling_size_MHz": 44.5, "highest_NQR_line_MHz": 22.3}, "O1": {"Vzz_1e21_V_per_m2": -4.8, "asymmetry": 0.71, "isotope": "17O", "quadrupole_coupling_size_MHz": 2.97, "highest_NQR_line_MHz": 0.826}, "O2": {"Vzz_1e21_V_per_m2": -4.28, "asymmetry": 0.46, "isotope": "17O", "quadrupole_coupling_size_MHz": 2.65, "highest_NQR_line_MHz": 0.765}, "O3": {"Vzz_1e21_V_per_m2": 9.02, "asymmetry": 0.7, "isotope": "17O", "quadrupole_coupling_size_MHz": 5.58, "highest_NQR_line_MHz": 1.55}, "O4": {"Vzz_1e21_V_per_m2": 7.09, "asymmetry": 0.69, "isotope": "17O", "quadrupole_coupling_size_MHz": 4.39, "highest_NQR_line_MHz": 1.22}, "O5": {"Vzz_1e21_V_per_m2": 8.61, "asymmetry": 0.67, "isotope": "17O", "quadrupole_coupling_size_MHz": 5.33, "highest_NQR_line_MHz": 1.49}, "O6": {"Vzz_1e21_V_per_m2": 7.6, "asymmetry": 0.75, "isotope": "17O", "quadrupole_coupling_size_MHz": 4.7, "highest_NQR_line_MHz": 1.3}}}, "structure": {"cell": {"a": 8.219, "b": 13.892, "c": 5.648, "beta": 111.67}, "sites": [["Na", "2a", 0, 0, 0], ["Na", "2a", 0.4305, 0, 0.9373], ["Na", "4b", 0.1119, 0.1337, 0.6834], ["Na", "4b", 0.1728, 0.3881, 0.7212], ["Na", "4b", 0.4386, 0.2195, 0.94], ["Cu", "2a", 0.323, 0, 0.364], ["Cu", "4b", 0.2912, 0.4006, 0.304], ["Cu", "4b", 0.2991, 0.1989, 0.3342], ["O", "2a", 0.7342, 0, 0.0511], ["O", "2a", 0.8732, 0, 0.56], ["O", "4b", 0.2361, 0.29, 0.08], ["O", "4b", 0.263, 0.0996, 0.1064], ["O", "4b", 0.3391, 0.2994, 0.5553], ["O", "4b", 0.3648, 0.108, 0.5936]], "relaxed_in": "r²SCAN", "starting_structure": "a calculated one from the Materials Project"}, "ground_state": {"method": "r²SCAN", "program": "dft", "energy_above_hull_meV_per_atom": 0, "magnetic_order": "antiferromagnetic"}, "notes_on_the_results": {"notes": ["By Löwdin's projections, Cu1's d orbitals hold 9.33 electrons, and dxy + dx²−y² − (dxz + dyz)/2 − dz² is +0.27, with z along the axis of Vzz; Cu2's d orbitals hold 9.31 electrons, and dxy + dx²−y² − (dxz + dyz)/2 − dz² is +0.23, with z along the axis of Vzz; Cu3's d orbitals hold 9.17 electrons, and dxy + dx²−y² − (dxz + dyz)/2 − dz² is −0.66, with z along the axis of Vzz. These counts move charge from anions to cations, so they compare only between sites with like neighbours, and to about 0.03 electron. A positive imbalance makes Vzz more positive, but uneven p orbitals, which aren't counted, often outweigh it.", "Where the asymmetry is near 1, Vzz's sign and axis say little.", "The remaining notes are on the crystal's structure and ground state.", "Without a U, the gap in r²SCAN of a compound with moments on an open d shell can be several times too narrow."]}, "run_times": {"this_property": ["r²SCAN single point with electric field gradients (46 atoms, 160 k-points, spin-polarised): 3.4 min on 16 vCPUs (AMD EPYC).", "r²SCAN single point (46 atoms, 160 k-points, spin-polarised): 4.4 min on 16 vCPUs (AMD EPYC).", "Together these used 2.1 vCPU-hours."]}}